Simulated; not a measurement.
{"material": "monolayer GeSe on Ti₃C₂Cl₂", "family": "contacts to monolayer semiconductors", "design": {"channel": "GeSe", "contact": "Ti3C2Cl2", "face": null}, "system": "monolayer GeSe on Ti₃C₂Cl₂", "channel": "GeSe", "contact": "Ti₃C₂Cl₂", "contact_structure": "chlorine-ended MXene", "contact_face": "(0001)", "method": "One unstrained sheet on a slab of the contact, relaxed in r²SCAN+rVV10 by our DFT code, with 0.1 eV of Gaussian smearing, from a structure that the learned potential PET-MAD had chosen and relaxed. The free sheet's HSE06 band edges, with spin–orbit shifts from r²SCAN in VASP, are placed by the electrostatic potential at the sheet's innermost atoms. The values are the cells' weighted mean.", "check_against_measurements": {"summary": "Against published spectra of 18 monolayers on clean conductors (such as those of Bruix et al.), hole barriers were 0.20 eV off (root mean square, and 0.64 at worst), and the change from one channel to another 0.13 eV off, while three monolayer transistors' electron barriers (Xing et al. and Liu et al.) were 0.16 to 0.63 eV under the calculated ones. The change from one contact to another is much less sure: in those spectra it was 0.23 eV off, no better than predicting no change (0.20), and in devices, mostly of thicker flakes that were calculated as one sheet, it was 0.34 eV off against 0.42, a gain that rests on one laboratory's series, with only 5 of 14 large calculated changes measured at half their size or more. One more measured contact gave no result, as its relaxation didn't settle. A later comparison, with one spectrum each of MoSSe, WSSe, PtTe₂, phosphorene, arsenene and PbI₂ (such as that of Sakano et al.), was worse: their hole barriers were 0.38 eV off (0.73 for phosphorene), and a change of channel 0.41 eV, against 0.73 for predicting none. Beyond those, only the dichalcogenides of Mo and W, PtSe₂, InSe and GaSe were compared. The other properties, the metallic compounds and most of the other contacts weren't.", "properties": {"electron barrier": {"bar": "missed, with an error of 0.23 eV in a change of contact in spectra, against 0.20 for predicting no change, though it met the bar in devices and, over all the spectra, for a change of channel", "least_change_taken_as_resolved": "0.45 eV"}, "hole barrier": {"bar": "missed, with an error of 0.23 eV in a change of contact in spectra, against 0.20 for predicting no change, though it met the bar in devices and, over all the spectra, for a change of channel", "least_change_taken_as_resolved": "0.45 eV"}}, "failed": {"a barrier's change between two contacts, against spectra": "an error in a change of 0.23 eV, against a bar of 0.40 and 0.20 for predicting no change, though it beat that against devices"}}, "limits": "This is an ideal, clean and static contact to an undoped sheet, unlike a metal that is evaporated straight onto one. The free sheet's edges are moved rigidly, which leaves out the contact's screening of the gap and the mixing of their states. Barriers read from transistors can be far lower. Only pure Fe, Co and Ni have spin, and no charge density wave is looked for, though a contact's free top layer can relax into one. The sheet can shift one thin slab's work function by up to about 0.3 eV.", "definitions": "The electron barrier is the sheet's conduction edge less the Fermi level, and the hole barrier the Fermi level less its valence edge. The spacing is between the two facing planes of atoms. The work of separation parts the two without letting either relax.", "free_sheet": {"structure": "puckered", "lattice_A": [3.768, 4.628], "ionisation_energy_eV": 5.114, "electron_affinity_eV": 3.244}, "values": {"electron_barrier_eV": 1.321, "hole_barrier_eV": 0.549, "work_function_of_slab_underside_eV": 4.514, "vacuum_level_change_on_adding_sheet_eV": 0.078, "rigid_work_of_separation_J_per_m2": 0.271, "spacing_between_outer_planes_A": 3.4}, "cells": [{"contact_thickness": "1 layer", "contact_strains": [0.0285, -0.0277], "area_A2": 104.64, "weight": 1, "values": {"electron_barrier_eV": 1.321, "hole_barrier_eV": 0.549, "work_function_of_slab_underside_eV": 4.514, "vacuum_level_change_on_adding_sheet_eV": 0.078, "rigid_work_of_separation_J_per_m2": 0.271, "spacing_between_outer_planes_A": 3.4}, "largest_force_eV_per_A": 0.002, "structure_from_learned_potential": {"cell_A": [[0.0, 9.256, 0.0], [-11.305, 0.0, 0.0], [0.0, 0.0, 28.062]], "symbols": ["Ge", "Ge", "Se", "Se", "Ge", "Ge", "Se", "Se", "Ge", "Ge", "Se", "Se", "Ge", "Ge", "Se", "Se", "Ge", "Ge", "Se", "Se", "Ge", "Ge", "Se", "Se", "Cl", "Cl", "Cl", "Cl", "Cl", "Cl", "Cl", "Cl", "Cl", "Cl", "Cl", "Cl", "Ti", "Ti", "Ti", "Ti", "Ti", "Ti", "Ti", "Ti", "Ti", "Ti", "Ti", "Ti", "C", "C", "C", "C", "C", "C", "C", "C", "C", "C", "C", "C", "Ti", "Ti", "Ti", "Ti", "Ti", "Ti", "Ti", "Ti", "Ti", "Ti", "Ti", "Ti", "C", "C", "C", "C", "C", "C", "C", "C", "C", "C", "C", "C", "Ti", "Ti", "Ti", "Ti", "Ti", "Ti", "Ti", "Ti", "Ti", "Ti", "Ti", "Ti", "Cl", "Cl", "Cl", "Cl", "Cl", "Cl", "Cl", "Cl", "Cl", "Cl", "Cl", "Cl"], "positions_A": [[-15.794, 5.562, 18.455], [-13.92, 7.888, 21.061], [-15.799, 6.15, 20.906], [-13.919, 8.471, 18.599], [-15.811, 10.196, 18.451], [-13.921, 12.508, 21.062], [-15.809, 10.779, 20.903], [-13.921, 13.066, 18.601], [-12.046, 5.562, 18.464], [-10.153, 7.887, 21.052], [-12.038, 6.15, 20.915], [-10.154, 8.457, 18.588], [-12.033, 10.204, 18.456], [-10.151, 12.518, 21.053], [-12.03, 10.78, 20.909], [-10.147, 13.091, 18.588], [-8.268, 5.582, 18.459], [-6.382, 7.884, 21.056], [-8.268, 6.152, 20.912], [-6.384, 8.447, 18.592], [-8.263, 10.195, 18.477], [-6.384, 12.518, 21.056], [-8.265, 10.778, 20.927], [-6.39, 13.095, 18.591], [-5.621, -0.002, 15.031], [-8.45, 1.544, 15.024], [0.028, -0.003, 15.031], [-2.795, 1.541, 15.036], [-5.619, 3.083, 15.031], [-8.448, 4.623, 15.031], [0.027, 3.085, 15.032], [-2.796, 4.63, 15.029], [-5.628, 6.17, 15.032], [-8.448, 7.715, 15.034], [0.037, 6.171, 15.026], [-2.797, 7.71, 15.027], [-6.588, 7.713, 13.329], [-9.411, 9.255, 13.328], [-0.934, 7.713, 13.327], [-3.758, 9.256, 13.329], [-6.584, 1.543, 13.327], [-9.414, 3.085, 13.327], [-0.934, 1.544, 13.33], [-3.76, 3.084, 13.329], [-6.584, 4.628, 13.329], [-9.41, 6.172, 13.328], [-0.932, 4.628, 13.328], [-3.76, 6.171, 13.328], [-7.529, 9.255, 12.289], [-10.356, 1.542, 12.29], [-1.877, 9.256, 12.29], [-4.702, 1.542, 12.289], [-7.529, 3.085, 12.29], [-10.355, 4.628, 12.289], [-1.877, 3.085, 12.29], [-4.703, 4.627, 12.29], [-7.529, 6.17, 12.29], [-10.355, 7.712, 12.289], [-1.877, 6.17, 12.289], [-4.704, 7.713, 12.29], [-5.649, 0.001, 11.016], [-8.476, 1.544, 11.016], [0.003, 0.001, 11.016], [-2.823, 1.544, 11.016], [-5.65, 3.086, 11.016], [-8.475, 4.629, 11.016], [0.003, 3.086, 11.016], [-2.823, 4.629, 11.016], [-5.65, 6.172, 11.016], [-8.476, 7.714, 11.016], [0.003, 6.172, 11.016], [-2.823, 7.714, 11.016], [-6.594, 7.713, 9.742], [-9.421, 9.256, 9.742], [-0.942, 7.713, 9.742], [-3.768, 9.256, 9.742], [-6.594, 1.543, 9.742], [-9.421, 3.085, 9.742], [-0.942, 1.543, 9.742], [-3.768, 3.085, 9.742], [-6.594, 4.628, 9.742], [-9.421, 6.17, 9.742], [-0.942, 4.628, 9.742], [-3.768, 6.17, 9.742], [-7.537, 9.256, 8.699], [-10.363, 1.543, 8.699], [-1.884, 9.256, 8.699], [-4.71, 1.543, 8.699], [-7.537, 3.085, 8.699], [-10.363, 4.628, 8.699], [-1.884, 3.085, 8.699], [-4.71, 4.628, 8.699], [-7.537, 6.17, 8.699], [-10.363, 7.713, 8.699], [-1.884, 6.17, 8.699], [-4.71, 7.713, 8.699], [-5.652, 0.0, 7.0], [-8.479, 1.543, 7.0], [0.0, 0.0, 7.0], [-2.826, 1.543, 7.0], [-5.652, 3.085, 7.0], [-8.479, 4.628, 7.0], [0.0, 3.085, 7.0], [-2.826, 4.628, 7.0], [-5.652, 6.17, 7.0], [-8.479, 7.713, 7.0], [0.0, 6.17, 7.0], [-2.826, 7.713, 7.0]]}, "structure_after_dft": {"cell_A": [[0.0, 9.256, 0.0], [-11.305, 0.0, 0.0], [0.0, 0.0, 28.062]], "symbols": ["Ge", "Ge", "Se", "Se", "Ge", "Ge", "Se", "Se", "Ge", "Ge", "Se", "Se", "Ge", "Ge", "Se", "Se", "Ge", "Ge", "Se", "Se", "Ge", "Ge", "Se", "Se", "Cl", "Cl", "Cl", "Cl", "Cl", "Cl", "Cl", "Cl", "Cl", "Cl", "Cl", "Cl", "Ti", "Ti", "Ti", "Ti", "Ti", "Ti", "Ti", "Ti", "Ti", "Ti", "Ti", "Ti", "C", "C", "C", "C", "C", "C", "C", "C", "C", "C", "C", "C", "Ti", "Ti", "Ti", "Ti", "Ti", "Ti", "Ti", "Ti", "Ti", "Ti", "Ti", "Ti", "C", "C", "C", "C", "C", "C", "C", "C", "C", "C", "C", "C", "Ti", "Ti", "Ti", "Ti", "Ti", "Ti", "Ti", "Ti", "Ti", "Ti", "Ti", "Ti", "Cl", "Cl", "Cl", "Cl", "Cl", "Cl", "Cl", "Cl", "Cl", "Cl", "Cl", "Cl"], "positions_A": [[-15.787, 5.557, 18.36], [-13.922, 7.887, 20.959], [-15.797, 6.148, 20.818], [-13.919, 8.479, 18.5], [-15.816, 10.196, 18.356], [-13.924, 12.496, 20.964], [-15.819, 10.777, 20.815], [-13.922, 13.053, 18.508], [-12.056, 5.555, 18.374], [-10.159, 7.887, 20.944], [-12.042, 6.152, 20.83], [-10.155, 8.457, 18.48], [-12.033, 10.21, 18.359], [-10.151, 12.521, 20.942], [-12.026, 10.779, 20.82], [-10.146, 13.099, 18.478], [-8.271, 5.596, 18.368], [-6.379, 7.878, 20.953], [-8.273, 6.155, 20.832], [-6.385, 8.44, 18.493], [-8.262, 10.189, 18.393], [-6.386, 12.521, 20.949], [-8.268, 10.784, 20.849], [-6.394, 13.106, 18.486], [-5.642, 0.001, 15.028], [-8.471, 1.545, 15.022], [0.008, -0.001, 15.029], [-2.813, 1.542, 15.039], [-5.638, 3.083, 15.029], [-8.468, 4.623, 15.03], [0.006, 3.084, 15.033], [-2.817, 4.633, 15.028], [-5.649, 6.171, 15.033], [-8.467, 7.715, 15.037], [0.018, 6.172, 15.026], [-2.818, 7.708, 15.025], [-6.602, 7.713, 13.331], [-9.424, 9.254, 13.33], [-0.949, 7.712, 13.329], [-3.772, 9.256, 13.332], [-6.598, 1.544, 13.329], [-9.429, 3.085, 13.329], [-0.948, 1.544, 13.332], [-3.774, 3.084, 13.332], [-6.598, 4.627, 13.331], [-9.424, 6.172, 13.331], [-0.946, 4.627, 13.33], [-3.774, 6.171, 13.33], [-7.552, 9.256, 12.308], [-10.379, 1.542, 12.308], [-1.9, 9.256, 12.309], [-4.725, 1.543, 12.308], [-7.553, 3.085, 12.308], [-10.378, 4.629, 12.308], [-1.9, 3.085, 12.309], [-4.726, 4.627, 12.309], [-7.552, 6.17, 12.309], [-10.378, 7.712, 12.308], [-1.9, 6.17, 12.308], [-4.727, 7.714, 12.309], [-5.659, -0.0, 11.041], [-8.485, 1.543, 11.04], [-0.007, -0.0, 11.041], [-2.833, 1.543, 11.041], [-5.659, 3.085, 11.04], [-8.485, 4.628, 11.041], [-0.007, 3.085, 11.04], [-2.833, 4.628, 11.041], [-5.659, 6.171, 11.041], [-8.485, 7.713, 11.04], [-0.006, 6.17, 11.041], [-2.833, 7.713, 11.04], [-6.594, 7.713, 9.773], [-9.421, 9.256, 9.773], [-0.942, 7.713, 9.773], [-3.768, 9.256, 9.773], [-6.594, 1.543, 9.773], [-9.421, 3.085, 9.773], [-0.942, 1.543, 9.773], [-3.768, 3.085, 9.773], [-6.594, 4.628, 9.773], [-9.421, 6.17, 9.773], [-0.942, 4.628, 9.773], [-3.768, 6.17, 9.773], [-7.537, 9.256, 8.75], [-10.363, 1.543, 8.75], [-1.884, 9.256, 8.75], [-4.71, 1.543, 8.75], [-7.537, 3.085, 8.75], [-10.363, 4.628, 8.75], [-1.884, 3.085, 8.75], [-4.71, 4.628, 8.75], [-7.537, 6.17, 8.75], [-10.363, 7.713, 8.75], [-1.884, 6.17, 8.75], [-4.71, 7.713, 8.75], [-5.652, 0.0, 7.051], [-8.479, 1.543, 7.051], [0.0, 0.0, 7.051], [-2.826, 1.543, 7.051], [-5.652, 3.085, 7.051], [-8.479, 4.628, 7.051], [0.0, 3.085, 7.051], [-2.826, 4.628, 7.051], [-5.652, 6.17, 7.051], [-8.479, 7.713, 7.051], [0.0, 6.17, 7.051], [-2.826, 7.713, 7.051]]}}], "run_times": ["starting structure from the learned potential PET-MAD (108 atoms): 32 s on 16 vCPUs (AMD EPYC).", "r²SCAN+rVV10 relaxation in our DFT code (108 atoms): 356 s on 60 vCPUs (Intel Xeon).", "r²SCAN+rVV10 single point in our DFT code (108 atoms): 92 s on 60 vCPUs (AMD EPYC).", "r²SCAN+rVV10 single points on the whole and its two parts in our DFT code (108 atoms): 112 s on 60 vCPUs (Intel Xeon)."]}